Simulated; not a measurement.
{"formula": "Ba3Ag2Au", "space_group": "Cmmm", "property": "Mössbauer parameters", "of": {"nucleus": "197Au"}, "method": {"name": "r²SCAN", "program": "dft", "known_error": "Those of linear gold(I) were 11 to 38% too small, and those of square-planar gold(III) up to 1.9 mm/s off, most of all where the measured one is near zero."}, "notes": ["Spin–orbit coupling is left out, which can move the gradients at and beside Au. In our tests it moved some heavy elements' by next to nothing, and Bi's in Bi₂Se₃ by over half.", "The line was fitted to shifts from −1.47 to +2.45 mm/s, so one outside that range may be further off."], "structure": {"cell": {"a": 5.709, "b": 17.189, "c": 8.11}, "sites": [["Ba", "4k", 0, 0, 0.2535], ["Ba", "8n", 0, 0.3308, 0.2581], ["Ag", "2b", 0.5, 0, 0], ["Ag", "2c", 0.5, 0, 0.5], ["Ag", "4i", 0, 0.1672, 0], ["Au", "4j", 0, 0.1626, 0.5]], "relaxed_in": "r²SCAN", "starting_structure": "a calculated one from the Alexandria database"}, "values": {"sites": {"Au": {"isomer_shift_mm_per_s": null, "quadrupole_splitting_mm_per_s": 0.06}}}, "ground_state": {"method": "r²SCAN", "program": "dft", "energy_above_hull_meV_per_atom": 35, "magnetic_order": "none"}, "notes_on_the_results": {"notes": ["The parameters are for atoms at rest. Velocities are for the γ ray of 77.3 keV. The splitting has the sign of eQVzz, for the ground level's tabulated quadrupole moment Q of +547 mb (Stone, IAEA, INDC(NDS)-0833, 2021).", "At Au the isomer shift comes out as +7.09 mm/s.", "At Au, a coarser mesh of k-points changes the quadrupole splitting by 0.02 mm/s.", "So its gradient, in 10²¹ V/m², isn't given as a value: Vzz = +0.54 along b and η = 0.20.", "By Löwdin's projections in the DFT code, Au's d orbitals hold 9.71 electrons, and dxy + dx²−y² − (dxz + dyz)/2 − dz² is 0.00, with z along the axis of Vzz. These counts move charge from anions to cations, so they compare only between sites with like neighbours, and to about 0.03 electron. A positive imbalance makes Vzz more positive, but uneven p orbitals, which aren't counted, often outweigh it.", "The isomer shift is against a source in Pt, from the density at the nucleus by a straight line that is fitted to the measured shifts of 12 sites. It misses those by nearly a fifth of their range, so the shift isn't given as a value."]}, "run_times": {"this_property": ["r²SCAN single point with electric field gradients (12 atoms, 480 k-points): 4.0 min on 4 vCPUs (Intel Xeon).", "r²SCAN single point with electric field gradients on a coarser k-mesh as a check (12 atoms, 216 k-points): 45 s on 4 vCPUs (Intel Xeon).", "r²SCAN single point (12 atoms, 216 k-points): 22 s on 16 vCPUs (Intel Xeon).", "Together these used 25 vCPU-minutes."]}}